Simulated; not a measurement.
{"material": "amorphous SiO₂/largely crystalline HfO₂ with an oxide layer of 50% La and 50% Sc", "family": "dipole layers between amorphous silica and largely crystalline hafnia", "design": {"dopant": "La", "codopant": "Sc", "share": 50}, "added_cations_1e14_per_cm2": {"La": 3.63, "Sc": 3.63}, "method": "Learned potentials made this structure. NEP89 quenched the two films, and PET-MAD relaxed them, and then, with every mass set to 25 u, melted the middle of the stack at 5000 K, held it at 3200 K for 4.5 ps, cooled it to 1400 K in 9 ps and then to 100 K, and relaxed it. r²SCAN at 500 eV (PAW, Γ point, dipole correction) then relaxed it for up to 12 steps, towards 0.12 eV/Å. Atoms tagged 0 stayed where the potentials put them, and those tagged 2 moved as one body. The undoped stacks' and crystalline oxides' values were calculated beforehand in the DFT code, with the same PAW files. A threshold shift is the vacuum step of a blank, which is the same stack with a layer of HfO₂, less this stack's.", "check_against_measurements": "This method missed its check: for six elements, differences between mean shifts were 0.32 V off, where 0.25 was allowed and predicting no change gives 0.44. That supports a large change's direction, and not its size. The other quantities are unchecked. Measured with Sc alone, in other stacks: −0.05 V for a whole film of its oxide, with fixed charge taken out (Adachi et al., ECS Transactions 11(4), 157, 2007).", "limits": "There is no silicon channel, gate metal or fixed charge, and the layer was put at the interface by hand. The potentials have no explicit long-range electrostatics. PET-MAD's energies favour large dipoles more than r²SCAN's do, so it probably exaggerates differences between layers. The slab's free faces can set its gap. The melt's height is fixed by an assumed volume for each oxide, which the added thickness mostly repeats.", "note": "This is one small glass. Its step scatters from glass to glass by 0.6 to 1.2 V, depending on the layer, so only the mean of many is a prediction. A state's shares are as the DFT code divides it among the atoms, and another division would give other shares.", "zero_of_the_shifts": "The blank only adds HfO₂ to HfO₂, which should shift nothing, yet its vacuum step lies 0.26 ± 0.05 V from that of the stack with no layer, for an unknown cause. So the zero of these shifts is unsure by about that much, and those from the blank were mostly more negative than the measured ones.", "threshold_shift_of_all_cells_V": {"mean": -0.437, "standard_error": 0.065, "cells": 128, "mean_from_the_stack_with_no_layer": -0.172}, "r2SCAN": {"vacuum_step_hafnia_less_silica_eV": -0.413, "slab_gap_eV": 4.028, "highest_filled_state_shares": {"Si": 0.02, "O": 0.95, "Hf": 0.0, "Sc": 0.03, "La": 0.0}, "lowest_empty_state_shares": {"Si": 0.03, "O": 0.24, "Hf": 0.03, "Sc": 0.01, "La": 0.69}, "threshold_shift_V": -1.419, "largest_force_left_eV_per_angstrom": 0.117, "dopants": {"La": {"effective_coordination_number": 4.84, "oxygen_bond_angstrom": 2.398, "share_of_its_oxygens_on_Si": 0.55, "share_of_its_oxygens_on_Hf": 0.4}, "Sc": {"effective_coordination_number": 4.06, "oxygen_bond_angstrom": 2.021, "share_of_its_oxygens_on_Si": 0.5, "share_of_its_oxygens_on_Hf": 0.36}}, "Si_O_Si_bridges": 40, "oxygens_on_one_Si": 16, "O_O_bonds": 0}, "structure_from_the_learned_potentials": {"cell_angstrom": [10.5, 10.5, 29.0], "elements": "Si O O O O Si O Si O O O O O O O O Si O O O O Si Si O Si Si Si Si O O O O O O O O O Si O O O Si Si O O O Si O Si Si Si Si O O Si O O O O O O O Si Si O O Si Si O Si O O Hf O O O Hf O O Hf O Hf Hf Hf O O O Hf Hf Hf O O O O O O O O O O O Hf O Hf Hf O O O Hf Hf O Hf O Hf O O O O O Hf Hf O O O O O Hf O O O O Hf Hf O Hf O O O O O O O Hf Hf Sc Sc O O La O O O La O La O O O Sc O La O O Sc", "tags": "11111001100110100000000001110111011111111100100110011011011010110000000121211111112121121212121212212222112111111121222221222111221221112222122211111111111111111111", "positions_angstrom": [[2.652, 0.075, 10.945], [7.056, 4.965, 14.303], [7.987, 10.149, 12.552], [2.121, 5.18, 12.154], [4.117, 0.191, 10.232], [8.188, 0.898, 6.705], [1.486, 5.811, 5.056], [6.467, 4.014, 13.087], [10.14, 5.914, 11.751], [5.612, 6.841, 7.052], [10.018, 4.666, 8.315], [7.817, 7.044, 11.458], [2.018, 1.538, 11.336], [2.063, 1.444, 7.676], [8.9, 9.372, 10.117], [3.98, 1.221, 5.727], [5.26, 0.381, 6.298], [0.76, 6.857, 7.371], [5.217, 0.581, 7.898], [10.128, 4.132, 5.809], [8.543, 2.496, 7.031], [6.962, 6.324, 7.851], [1.515, 7.2, 5.965], [6.756, 0.891, 5.893], [4.861, 9.972, 9.006], [0.851, 4.964, 11.242], [0.473, 1.902, 10.996], [8.74, 0.648, 16.624], [9.312, 0.175, 5.73], [4.728, 2.567, 15.959], [5.23, 7.277, 11.263], [5.039, 3.371, 13.473], [3.102, 7.544, 6.178], [2.809, 9.502, 12.11], [6.236, 4.923, 11.765], [7.622, 2.959, 12.748], [6.278, 9.433, 9.634], [3.922, 3.039, 14.636], [1.635, 10.151, 9.726], [0.057, 1.682, 9.416], [6.552, 5.786, 9.344], [7.465, 6.463, 14.79], [1.259, 4.335, 5.769], [4.125, 8.691, 8.313], [1.37, 5.589, 9.757], [7.865, 5.227, 6.985], [2.407, 1.551, 6.045], [1.964, 9.484, 16.347], [9.189, 7.055, 12.33], [0.943, 5.465, 8.192], [9.067, 4.085, 7.064], [7.75, 9.174, 8.997], [8.082, 6.339, 16.305], [0.387, 9.993, 7.595], [9.238, 9.818, 11.619], [7.604, 9.981, 16.598], [1.448, 0.438, 5.349], [8.859, 6.898, 13.925], [9.958, 0.049, 15.755], [7.754, 7.709, 8.284], [10.033, 0.788, 11.797], [8.077, 10.421, 8.05], [6.446, 6.273, 10.925], [2.443, 5.882, 15.15], [0.643, 8.482, 5.412], [5.111, 9.277, 5.973], [0.287, 9.986, 5.972], [4.492, 8.036, 6.857], [2.027, 2.975, 5.312], [0.948, 0.635, 8.596], [1.867, 4.512, 7.272], [2.886, 1.863, 14.227], [8.442, 9.698, 22.406], [0.777, 9.621, 20.068], [4.561, 9.691, 23.892], [6.001, 6.173, 19.955], [10.233, 0.911, 19.867], [3.561, 0.936, 18.227], [8.73, 9.672, 20.285], [2.284, 6.123, 18.567], [8.949, 8.022, 18.228], [4.91, 7.949, 19.8], [0.607, 0.937, 23.503], [2.23, 9.734, 18.548], [7.327, 0.949, 22.123], [6.382, 7.912, 18.257], [0.775, 6.176, 20.095], [5.858, 0.944, 23.516], [7.492, 6.173, 18.44], [3.199, 6.182, 22.412], [3.456, 9.717, 20.266], [1.752, 9.684, 23.93], [6.364, 7.57, 14.478], [4.561, 6.186, 23.894], [3.491, 6.278, 20.214], [1.753, 6.182, 23.931], [6.326, 0.979, 18.242], [7.006, 6.198, 23.944], [1.756, 2.683, 23.93], [8.702, 6.186, 20.151], [4.611, 4.442, 21.928], [0.609, 7.935, 23.507], [4.607, 0.939, 21.931], [0.608, 4.434, 23.506], [2.207, 2.68, 18.421], [1.075, 0.877, 18.356], [4.564, 2.694, 23.885], [3.026, 7.17, 14.284], [7.47, 2.761, 18.557], [10.181, 7.904, 19.847], [6.367, 4.431, 18.211], [4.827, 0.976, 19.809], [0.97, 4.601, 18.139], [10.156, 4.472, 19.786], [9.854, 0.949, 21.919], [3.478, 2.621, 20.264], [9.858, 7.943, 21.923], [4.611, 7.934, 21.934], [9.811, 9.698, 23.877], [5.858, 4.444, 23.518], [8.444, 6.198, 22.412], [0.807, 5.949, 15.243], [7.329, 7.946, 22.126], [7.007, 2.695, 23.938], [7.004, 9.696, 23.935], [1.049, 7.859, 18.214], [4.907, 4.418, 19.798], [5.974, 9.702, 20.051], [2.08, 0.934, 22.115], [9.812, 6.192, 23.885], [8.725, 2.652, 20.189], [8.442, 2.699, 22.407], [3.197, 9.685, 22.413], [6.017, 2.702, 20.028], [7.45, 9.595, 18.655], [1.396, 2.635, 16.527], [9.856, 4.446, 21.922], [2.085, 7.933, 22.122], [7.329, 4.451, 22.128], [2.081, 4.434, 22.117], [0.771, 2.75, 19.932], [9.815, 2.694, 23.879], [5.86, 7.942, 23.521], [3.197, 2.686, 22.408], [1.285, 1.236, 15.186], [8.453, 1.482, 13.597], [10.204, 2.29, 14.396], [2.925, 6.398, 16.623], [3.079, 7.185, 11.914], [3.487, 4.377, 18.394], [8.964, 0.731, 18.277], [8.174, 2.18, 16.461], [5.843, 9.507, 13.383], [4.765, 9.784, 15.423], [10.283, 8.097, 16.18], [6.74, 0.843, 14.432], [3.088, 4.456, 14.829], [10.003, 8.496, 12.225], [3.573, 8.367, 16.051], [8.872, 4.377, 18.192], [10.073, 4.008, 15.98], [3.691, 8.202, 18.185], [0.231, 3.46, 11.246], [5.725, 0.888, 16.142]]}, "structure_after_r2SCAN": {"cell_angstrom": [10.5, 10.5, 29.0], "elements": "Si O O O O Si O Si O O O O O O O O Si O O O O Si Si O Si Si Si Si O O O O O O O O O Si O O O Si Si O O O Si O Si Si Si Si O O Si O O O O O O O Si Si O O Si Si O Si O O Hf O O O Hf O O Hf O Hf Hf Hf O O O Hf Hf Hf O O O O O O O O O O O Hf O Hf Hf O O O Hf Hf O Hf O Hf O O O O O Hf Hf O O O O O Hf O O O O Hf Hf O Hf O O O O O O O Hf Hf Sc Sc O O La O O O La O La O O O Sc O La O O Sc", "tags": "11111001100110100000000001110111011111111100100110011011011010110000000121211111112121121212121212212222112111111121222221222111221221112222122211111111111111111111", "positions_angstrom": [[2.651, 0.116, 10.916], [6.628, 4.753, 14.211], [7.877, 10.175, 12.478], [1.58, 5.342, 12.278], [4.132, 0.206, 10.235], [8.188, 0.898, 6.705], [1.486, 5.811, 5.056], [6.079, 3.91, 12.907], [9.672, 5.829, 11.345], [5.612, 6.841, 7.052], [10.018, 4.666, 8.315], [7.454, 7.158, 11.396], [2.0, 1.587, 11.216], [2.063, 1.444, 7.676], [8.902, 9.322, 10.11], [3.98, 1.221, 5.727], [5.26, 0.381, 6.298], [0.76, 6.857, 7.371], [5.217, 0.581, 7.898], [10.128, 4.132, 5.809], [8.543, 2.496, 7.031], [6.962, 6.324, 7.851], [1.515, 7.2, 5.965], [6.756, 0.891, 5.893], [4.861, 9.972, 9.006], [0.524, 4.948, 11.183], [0.411, 1.843, 10.981], [8.401, 0.477, 16.348], [9.312, 0.175, 5.73], [4.332, 2.439, 15.699], [4.886, 7.255, 11.023], [4.627, 3.27, 13.196], [3.102, 7.544, 6.178], [2.784, 9.529, 12.074], [5.919, 4.957, 11.678], [7.235, 2.872, 12.523], [6.274, 9.426, 9.627], [3.531, 2.905, 14.377], [1.673, 10.135, 9.686], [-0.0, 1.638, 9.393], [6.466, 5.764, 9.293], [7.142, 6.244, 14.604], [1.259, 4.335, 5.769], [4.125, 8.691, 8.313], [1.315, 5.563, 9.78], [7.865, 5.227, 6.985], [2.407, 1.551, 6.045], [1.612, 9.291, 16.093], [8.866, 6.945, 12.174], [0.943, 5.465, 8.192], [9.067, 4.085, 7.064], [7.749, 9.17, 8.998], [7.781, 6.131, 16.101], [0.387, 9.993, 7.595], [9.165, 9.764, 11.636], [7.288, 9.797, 16.311], [1.448, 0.438, 5.349], [8.56, 6.553, 13.722], [9.626, -0.082, 15.468], [7.754, 7.709, 8.284], [10.126, 0.611, 11.756], [8.077, 10.421, 8.05], [6.158, 6.287, 10.825], [2.122, 5.763, 14.88], [0.643, 8.482, 5.412], [5.111, 9.277, 5.973], [0.287, 9.986, 5.972], [4.492, 8.036, 6.857], [2.027, 2.975, 5.312], [0.948, 0.635, 8.596], [1.867, 4.512, 7.272], [2.511, 1.725, 13.951], [8.125, 9.506, 22.132], [0.453, 9.431, 19.806], [4.245, 9.499, 23.618], [5.684, 5.98, 19.699], [9.903, 0.722, 19.597], [3.246, 0.742, 17.938], [8.406, 9.505, 20.001], [1.965, 5.922, 18.291], [8.644, 7.868, 17.961], [4.593, 7.762, 19.528], [0.291, 0.744, 23.229], [1.902, 9.543, 18.293], [7.01, 0.757, 21.848], [6.072, 7.711, 17.998], [0.466, 5.978, 19.839], [5.542, 0.752, 23.242], [7.165, 5.968, 18.192], [2.882, 5.99, 22.138], [3.138, 9.534, 19.997], [1.436, 9.492, 23.656], [6.11, 7.402, 14.266], [4.245, 5.994, 23.619], [3.176, 6.099, 19.931], [1.437, 5.989, 23.656], [5.993, 0.797, 17.962], [6.69, 6.006, 23.67], [1.44, 2.491, 23.655], [8.393, 5.996, 19.876], [4.295, 4.25, 21.654], [0.293, 7.743, 23.233], [4.291, 0.747, 21.657], [0.292, 4.242, 23.232], [1.886, 2.483, 18.154], [0.747, 0.682, 18.098], [4.248, 2.502, 23.611], [2.759, 7.053, 14.051], [7.144, 2.563, 18.308], [9.874, 7.709, 19.58], [6.039, 4.236, 17.952], [4.505, 0.781, 19.534], [0.643, 4.422, 17.873], [9.844, 4.28, 19.524], [9.538, 0.756, 21.645], [3.163, 2.419, 19.988], [9.542, 7.751, 21.649], [4.295, 7.742, 21.66], [9.495, 9.506, 23.603], [5.542, 4.252, 23.244], [8.128, 6.006, 22.137], [0.494, 5.893, 15.047], [7.013, 7.754, 21.852], [6.691, 2.503, 23.664], [6.688, 9.503, 23.661], [0.749, 7.665, 17.964], [4.586, 4.228, 19.527], [5.659, 9.517, 19.769], [1.764, 0.742, 21.841], [9.496, 6.0, 23.61], [8.401, 2.454, 19.929], [8.126, 2.506, 22.133], [2.881, 9.493, 22.139], [5.704, 2.51, 19.764], [7.13, 9.399, 18.373], [1.062, 2.459, 16.282], [9.54, 4.254, 21.648], [1.768, 7.741, 21.848], [7.012, 4.259, 21.853], [1.764, 4.242, 21.842], [0.451, 2.561, 19.663], [9.498, 2.502, 23.605], [5.544, 7.749, 23.246], [2.88, 2.494, 22.134], [0.909, 1.109, 14.91], [8.023, 1.484, 13.568], [9.874, 2.24, 14.168], [2.651, 6.219, 16.364], [2.719, 7.201, 11.707], [3.159, 4.18, 18.137], [8.62, 0.604, 17.989], [7.839, 1.988, 16.083], [5.602, 9.358, 13.159], [4.438, 9.612, 15.158], [9.983, 7.979, 15.924], [6.264, 0.759, 14.178], [2.679, 4.298, 14.586], [9.762, 8.347, 12.264], [3.266, 8.2, 15.808], [8.547, 4.154, 17.935], [9.779, 3.918, 15.744], [3.394, 8.056, 17.913], [0.076, 3.391, 11.22], [5.29, 0.744, 15.908]]}, "run_times": ["melt and quench of 2 cells with the learned potential PET-MAD, 64 runs (164 atoms): 2,180 to 5,998 s each on 4 vCPUs (AMD EPYC, Intel Xeon).", "r²SCAN relaxation, 128 runs (164 atoms): 141 to 934 s each on 16 vCPUs (AMD EPYC, Intel Xeon).", "HSE06 single point, 4 runs (164 atoms): 595 to 769 s each on 16 vCPUs (AMD EPYC, Intel Xeon)."]}